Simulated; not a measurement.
{"material": "Au₃In on InAlP₂(001)", "family": "metallic compounds on III–V and II–VI semiconductors", "design": {"semiconductor": "InAlP2", "face": "(001)", "contact": "Au3In"}, "name": "Au₃In on InAlP₂(001)", "semiconductor": "InAlP2", "semiconductor_face": "(001)", "contact": "Au3In", "contact_structure": "relaxed from COD 1510500", "contact_space_group": "Pmmn", "spin": "none, so any magnetic order is left out", "terminating_element": null, "segregated_element": null, "method": "Periodic cells of alternating semiconductor and contact, each with two interfaces and its own orientation of the contact, which takes the strain. The learned potential PET-MAD chose each cell's endings and arrangement. Our DFT code then relaxed all but the semiconductor's middle in r²SCAN (PAW, 480 eV). A barrier joins r²SCAN's Fermi level to the bulk's HSE06 band edges through the electrostatic potential in that middle, with spin–orbit coupling in the valence edge. It and the interface energy are means of the cell's two interfaces. The interface energy is against the bulk semiconductor and the strained contact, whose strain energy is the learned potential's, at the chemical potentials given, which are in the middle of any range that is left free, and against the pure element for any added atoms. That with no reservoir has each cell at the potentials that favour it least, of those that the two crystals allow with the difference between the two mixed elements held as given. A relaxation has settled once its forces are under 0.12 eV/Å and the next step promises under 0.03 eV, or once they are under 0.35 eV/Å and two steps have gained under 0.03 eV.", "check_against_measurements": {"summary": "This method failed its comparison with measurements on such contacts. Against 47 published barriers of cleanly laid contacts on III–V crystals, nearly all pure metals and two on an antimony-covered face, it was 0.30 eV off (root mean square), and 0.19 eV too low on average. The difference between two contacts on one crystal was 0.22 eV off, which is worse than the 0.17 eV of predicting none, though the difference between two semiconductors under one metal did beat that. These compounds, the ordered alloys and interface energies are unchecked. So these values are this method's, and aren't known to be a real contact's.", "properties": {}}, "notes": ["every interface is clean and at 0 K; the search lets the outer 3 to 4 Å of each crystal mix, which for a reactive metal can take up most or all of the contact, as that may be only 11 Å thick", "the search is short and can miss the lowest arrangement, and the barriers have no image lowering or band bending", "the k-mesh is shifted to leave out the zone's centre, so states at a band's very edge aren't sampled; a negative barrier means that the Fermi level lies in the band, and its size is rough", "VASP supplied the band edges' small steps from the k-mesh to the true extrema, and the spin–orbit shift", "the two mixed elements' chemical potentials differ as the energies of formation of InP and AlP do, or as nearly as the contact allows", "InAlP₂ is an ordered crystal, which stands for the alloy with equal parts"], "caution": "Some of these results are doubtful; see the notes after them.", "electron_barrier_eV": 1.31, "hole_barrier_eV": 0.92, "hse06_band_gap_eV": 2.23, "interface_energy_J_per_m2": 0.34, "interface_energy_with_no_reservoir_J_per_m2": 0.51, "values_are": "means over the cells", "cells_without_a_result": 0, "barrier_standard_error_eV": 0.08, "barrier_standard_error_is": "from the 0.14 eV by which such a contact's cells usually scatter", "chemical_potentials_against_the_elements_eV": {"In": -0.29, "Al": -1.02, "P": -0.44, "Au": -0.1}, "cells": [{"contact_face": "(011)", "contact_strains_percent": [3.1, -2.9], "area_angstrom2": 112.7, "formula": "Al28Au49In53P56", "electron_barrier_eV": 1.35, "hole_barrier_eV": 0.89, "interface_energy_J_per_m2": 0.32, "k_mesh": [4, 2, 1], "largest_force_eV_per_angstrom": 0.051, "relaxation_settled": true, "thickest_mixed_layer_angstrom": 0.0, "contact_atoms": 67, "contact_atoms_over_3.6_angstrom_from_the_semiconductors": 45, "structure_from_the_learned_potential": {"lattice_angstrom": [[4.012, 8.024, 0.0], [-12.035, 4.012, 0.0], [2.026, -4.958, 36.65]], "species": ["Au", "Au", "Au", "Au", "Au", "Au", "Au", "Au", "In", "In", "In", "In", "In", "In", "Au", "Au", "Au", "Au", "Au", "Au", "Au", "Au", "In", "In", "In", "In", "In", "In", "In", "P", "P", "P", "P", "P", "P", "P", "Al", "Al", "Al", "Al", "Al", "Al", "Al", "P", "P", "P", "P", "P", "P", "P", "In", "In", "In", "In", "In", "In", "In", "P", "P", "P", "P", "P", "P", "P", "Al", "Al", "Al", "Al", "Al", "Al", "Al", "P", "P", "P", "P", "P", "P", "P", "In", "In", "In", "In", "In", "In", "In", "P", "P", "P", "P", "P", "P", "P", "Al", "Al", "Al", "Al", "Al", "Al", "Al", "P", "P", "P", "P", "P", "P", "P", "In", "In", "In", "In", "In", "In", "In", "P", "P", "P", "P", "P", "P", "P", "Al", "Al", "Al", "Al", "Al", "Al", "Al", "P", "P", "P", "P", "P", "P", "P", "In", "In", "In", "In", "In", "In", "In", "Au", "Au", "Au", "Au", "Au", "Au", "Au", "Au", "In", "In", "In", "In", "In", "In", "Au", "Au", "Au", "Au", "Au", "Au", "Au", "Au", "Au", "Au", "Au", "Au", "Au", "Au", "Au", "Au", "In", "In", "In", "In", "In", "In", "Au", "Au", "Au", "Au", "Au", "Au", "Au", "Au", "Au"], "cartesian_positions_angstrom": [[-5.875, 4.452, -14.584], [-8.557, 8.405, -14.561], [0.726, 8.447, -14.396], [-5.766, 7.372, -14.489], [3.463, 7.279, -14.151], [-3.241, 3.242, -14.217], [-1.547, 6.787, -13.715], [-8.065, 2.74, -13.687], [1.159, 5.869, -13.218], [-1.404, 9.729, -13.165], [-8.014, 5.988, -13.151], [-0.02, 1.806, -12.841], [-6.603, 9.776, -13.018], [-4.009, 5.598, -12.643], [-1.708, 4.128, -11.92], [1.985, 8.118, -11.766], [-6.356, 4.005, -11.75], [-9.689, 4.102, -11.778], [-2.795, 8.028, -11.481], [1.04, 3.902, -11.365], [-5.576, 7.708, -11.528], [-8.28, 8.022, -11.177], [-1.979, 2.104, -9.988], [2.017, 6.132, -9.919], [-1.992, 5.933, -9.892], [-6.056, 2.055, -9.864], [-5.982, 10.097, -9.934], [-9.97, 5.866, -9.801], [-6.028, 5.718, -9.716], [-3.989, 2.042, -8.365], [-8.003, 10.072, -8.336], [0.015, 6.052, -8.317], [-0.017, 2.032, -8.315], [-3.972, 5.974, -8.255], [-4.036, 10.036, -8.267], [-8.022, 6.004, -8.187], [-0.001, 8.063, -7.033], [0.021, 4.032, -7.014], [-0.023, 0.029, -7.007], [-3.988, 3.988, -6.974], [-4.009, 8.016, -7.002], [-8.01, 8.072, -6.999], [-8.04, 3.991, -6.929], [-10.063, 4.012, -5.68], [2.018, 4.022, -5.702], [-6.004, 4.001, -5.682], [-6.009, 8.026, -5.696], [1.989, 8.026, -5.705], [-1.978, 4.006, -5.692], [-1.998, 8.028, -5.709], [-6.018, 10.03, -4.14], [-10.03, 6.018, -4.14], [-2.006, 10.03, -4.14], [-6.018, 6.018, -4.14], [2.006, 6.018, -4.14], [-2.006, 2.006, -4.14], [-2.006, 6.018, -4.14], [-4.012, 10.03, -2.588], [-8.024, 6.018, -2.588], [-4.012, 2.006, -2.588], [-4.012, 6.018, -2.588], [-8.024, 10.03, -2.588], [0.0, 2.006, -2.588], [0.0, 6.018, -2.588], [-8.024, 4.012, -1.294], [-8.024, 8.024, -1.294], [-4.012, 4.012, -1.294], [-4.012, 8.024, -1.294], [0.0, 0.0, -1.294], [0.0, 4.012, -1.294], [0.0, 8.024, -1.294], [-10.03, 4.012, 0.0], [2.006, 4.012, 0.0], [-6.018, 4.012, 0.0], [-6.018, 8.024, 0.0], [2.006, 8.024, 0.0], [-2.006, 4.012, 0.0], [-2.006, 8.024, 0.0], [-6.018, 10.03, 1.552], [-10.03, 6.018, 1.552], [-2.006, 10.03, 1.552], [-6.018, 6.018, 1.552], [2.006, 6.018, 1.552], [-2.006, 2.006, 1.552], [-2.006, 6.018, 1.552], [-4.012, 10.03, 3.104], [-8.024, 6.018, 3.104], [-4.012, 2.006, 3.104], [-4.012, 6.018, 3.104], [-8.024, 10.03, 3.104], [0.0, 2.006, 3.104], [0.0, 6.018, 3.104], [-8.024, 4.012, 4.398], [-8.024, 8.024, 4.398], [-4.012, 4.012, 4.398], [-4.012, 8.024, 4.398], [0.0, 0.0, 4.398], [0.0, 4.012, 4.398], [0.0, 8.024, 4.398], [-10.029, 3.993, 5.697], [2.008, 4.007, 5.687], [-6.021, 4.017, 5.696], [-6.018, 8.017, 5.69], [2.009, 8.009, 5.691], [-2.007, 4.007, 5.688], [-2.006, 8.024, 5.688], [-2.003, 6.017, 7.24], [-2.008, 1.997, 7.239], [-10.02, 6.011, 7.238], [-2.033, 10.031, 7.246], [2.014, 6.006, 7.253], [-6.021, 6.022, 7.262], [-6.029, 10.011, 7.263], [-4.025, 2.008, 8.772], [0.009, 1.981, 8.782], [-4.002, 6.045, 8.8], [0.003, 5.99, 8.794], [-8.032, 6.01, 8.818], [-4.028, 10.024, 8.826], [-8.029, 9.985, 8.833], [-3.994, 4.022, 10.06], [-0.036, 8.019, 10.053], [4.014, 8.005, 10.087], [0.025, 3.975, 10.092], [-8.029, 4.01, 10.124], [-4.019, 8.029, 10.143], [-8.03, 7.987, 10.162], [1.969, 8.0, 11.309], [-5.984, 4.04, 11.339], [-1.982, 3.991, 11.347], [-10.053, 4.037, 11.416], [-1.997, 8.018, 11.425], [-6.022, 7.997, 11.472], [-10.044, 7.939, 11.468], [-2.033, 1.962, 12.888], [1.849, 6.02, 12.897], [-6.057, 10.061, 12.983], [-5.837, 2.059, 12.933], [-1.968, 5.974, 12.955], [-5.983, 5.967, 13.049], [-10.146, 5.964, 13.15], [-7.848, 2.693, 14.646], [-8.308, 10.71, 14.705], [-3.902, 5.567, 14.813], [-8.003, 5.573, 14.85], [-0.226, 1.625, 14.923], [-3.903, 2.291, 14.825], [0.01, 6.044, 14.832], [-6.006, 9.249, 15.621], [-3.271, 8.156, 15.727], [-10.184, 4.05, 16.119], [-1.644, 3.921, 15.672], [-8.497, 8.102, 15.856], [1.438, 8.185, 16.044], [-5.839, 3.895, 16.17], [-5.662, 6.691, 16.775], [-1.388, 6.612, 17.186], [1.406, 2.726, 17.009], [-1.077, 9.414, 17.338], [-3.916, 10.357, 17.679], [1.494, 5.548, 17.234], [-8.015, 5.244, 17.72], [-3.598, 4.839, 17.728], [-6.388, 8.99, 18.337], [-0.693, 1.041, 17.953], [-3.627, 7.707, 18.786], [-10.273, 3.744, 18.93], [-0.822, 3.98, 18.353], [-5.886, 3.637, 19.197], [-8.835, 7.666, 19.066], [0.757, 7.758, 18.978], [-6.092, 6.467, 19.64], [3.333, 6.506, 19.343], [-3.143, 2.512, 19.245], [-4.432, 10.093, 20.528], [0.935, 2.222, 20.064], [-1.546, 6.258, 20.052], [-8.428, 5.068, 20.576], [1.046, 5.124, 20.377], [-1.658, 9.068, 20.381], [-3.954, 5.02, 20.781], [-7.026, 8.798, 21.122], [-1.464, 0.8, 21.005], [-10.648, 3.394, 21.921], [-1.275, 3.632, 21.379], [-4.046, 7.769, 22.0]]}, "structure_relaxed_in_r2scan": {"lattice_angstrom": [[4.012, 8.024, 0.0], [-12.035, 4.012, 0.0], [2.06, -4.997, 36.626]], "species": ["Au", "Au", "Au", "Au", "Au", "Au", "Au", "Au", "In", "In", "In", "In", "In", "In", "Au", "Au", "Au", "Au", "Au", "Au", "Au", "Au", "In", "In", "In", "In", "In", "In", "In", "P", "P", "P", "P", "P", "P", "P", "Al", "Al", "Al", "Al", "Al", "Al", "Al", "P", "P", "P", "P", "P", "P", "P", "In", "In", "In", "In", "In", "In", "In", "P", "P", "P", "P", "P", "P", "P", "Al", "Al", "Al", "Al", "Al", "Al", "Al", "P", "P", "P", "P", "P", "P", "P", "In", "In", "In", "In", "In", "In", "In", "P", "P", "P", "P", "P", "P", "P", "Al", "Al", "Al", "Al", "Al", "Al", "Al", "P", "P", "P", "P", "P", "P", "P", "In", "In", "In", "In", "In", "In", "In", "P", "P", "P", "P", "P", "P", "P", "Al", "Al", "Al", "Al", "Al", "Al", "Al", "P", "P", "P", "P", "P", "P", "P", "In", "In", "In", "In", "In", "In", "In", "Au", "Au", "Au", "Au", "Au", "Au", "Au", "Au", "In", "In", "In", "In", "In", "In", "Au", "Au", "Au", "Au", "Au", "Au", "Au", "Au", "Au", "Au", "Au", "Au", "Au", "Au", "Au", "Au", "In", "In", "In", "In", "In", "In", "Au", "Au", "Au", "Au", "Au", "Au", "Au", "Au", "Au"], "cartesian_positions_angstrom": [[-5.858, 4.512, -14.636], [-8.554, 8.42, -14.517], [0.725, 8.517, -14.357], [-5.804, 7.379, -14.486], [3.448, 7.305, -14.206], [-3.278, 3.298, -14.239], [-1.526, 6.833, -13.765], [-8.082, 2.853, -13.724], [1.177, 5.894, -13.181], [-1.431, 9.757, -13.174], [-8.018, 5.942, -13.144], [-0.05, 1.793, -12.827], [-6.602, 9.791, -13.026], [-3.968, 5.632, -12.693], [-1.709, 4.078, -11.894], [2.037, 8.114, -11.754], [-6.304, 4.026, -11.789], [-9.782, 4.103, -11.772], [-2.754, 7.976, -11.466], [1.076, 3.879, -11.369], [-5.554, 7.717, -11.529], [-8.257, 7.986, -11.206], [-1.978, 2.112, -9.958], [2.029, 6.115, -9.917], [-1.998, 5.87, -9.87], [-6.035, 2.038, -9.896], [-5.997, 10.096, -9.925], [-9.984, 5.864, -9.776], [-6.05, 5.718, -9.728], [-3.994, 2.031, -8.362], [-8.006, 10.055, -8.324], [0.022, 6.035, -8.323], [-0.021, 2.018, -8.292], [-3.991, 5.972, -8.262], [-4.024, 10.038, -8.295], [-8.028, 5.985, -8.18], [-0.002, 8.05, -7.033], [0.019, 4.024, -7.006], [-0.025, 0.018, -6.994], [-3.994, 3.981, -6.975], [-4.009, 8.018, -7.014], [-8.013, 8.054, -6.99], [-8.042, 3.974, -6.929], [-10.062, 4.008, -5.678], [2.016, 4.02, -5.696], [-6.008, 3.999, -5.682], [-6.007, 8.027, -5.699], [1.985, 8.024, -5.7], [-1.984, 4.009, -5.692], [-2.001, 8.028, -5.713], [-6.018, 10.03, -4.14], [-10.03, 6.018, -4.14], [-2.006, 10.03, -4.14], [-6.018, 6.018, -4.14], [2.006, 6.018, -4.14], [-2.006, 2.006, -4.14], [-2.006, 6.018, -4.14], [-4.012, 10.03, -2.588], [-8.024, 6.018, -2.588], [-4.012, 2.006, -2.588], [-4.012, 6.018, -2.588], [-8.024, 10.03, -2.588], [0.0, 2.006, -2.588], [0.0, 6.018, -2.588], [-8.024, 4.012, -1.294], [-8.024, 8.024, -1.294], [-4.012, 4.012, -1.294], [-4.012, 8.024, -1.294], [0.0, 0.0, -1.294], [0.0, 4.012, -1.294], [0.0, 8.024, -1.294], [-10.03, 4.012, 0.0], [2.006, 4.012, 0.0], [-6.018, 4.012, 0.0], [-6.018, 8.024, 0.0], [2.006, 8.024, 0.0], [-2.006, 4.012, 0.0], [-2.006, 8.024, 0.0], [-6.018, 10.03, 1.552], [-10.03, 6.018, 1.552], [-2.006, 10.03, 1.552], [-6.018, 6.018, 1.552], [2.006, 6.018, 1.552], [-2.006, 2.006, 1.552], [-2.006, 6.018, 1.552], [-4.012, 10.03, 3.104], [-8.024, 6.018, 3.104], [-4.012, 2.006, 3.104], [-4.012, 6.018, 3.104], [-8.024, 10.03, 3.104], [0.0, 2.006, 3.104], [0.0, 6.018, 3.104], [-8.024, 4.012, 4.398], [-8.024, 8.024, 4.398], [-4.012, 4.012, 4.398], [-4.012, 8.024, 4.398], [0.0, 0.0, 4.398], [0.0, 4.012, 4.398], [0.0, 8.024, 4.398], [-10.029, 3.999, 5.7], [2.007, 4.011, 5.692], [-6.022, 4.02, 5.699], [-6.019, 8.022, 5.695], [2.009, 8.016, 5.695], [-2.007, 4.011, 5.692], [-2.006, 8.028, 5.693], [-2.001, 6.019, 7.239], [-2.007, 2.002, 7.241], [-10.023, 6.015, 7.237], [-2.032, 10.035, 7.247], [2.014, 6.012, 7.253], [-6.022, 6.024, 7.26], [-6.028, 10.016, 7.261], [-4.027, 2.014, 8.773], [0.008, 1.995, 8.783], [-4.002, 6.05, 8.794], [0.004, 6.0, 8.793], [-8.034, 6.022, 8.811], [-4.03, 10.029, 8.824], [-8.028, 9.994, 8.829], [-3.998, 4.032, 10.056], [-0.036, 8.026, 10.054], [4.012, 8.014, 10.078], [0.024, 3.989, 10.096], [-8.035, 4.02, 10.11], [-4.023, 8.03, 10.138], [-8.038, 7.996, 10.158], [1.976, 8.023, 11.308], [-5.996, 4.05, 11.333], [-1.988, 4.006, 11.347], [-10.055, 4.062, 11.416], [-2.004, 8.032, 11.423], [-6.029, 8.001, 11.468], [-10.046, 7.964, 11.478], [-2.05, 1.981, 12.886], [1.851, 6.052, 12.9], [-6.013, 10.076, 12.94], [-5.828, 2.074, 12.922], [-1.969, 5.99, 12.948], [-6.004, 5.967, 13.041], [-10.139, 5.991, 13.15], [-7.846, 2.703, 14.652], [-8.285, 10.756, 14.721], [-3.918, 5.596, 14.806], [-8.019, 5.621, 14.887], [-0.222, 1.614, 14.931], [-3.91, 2.275, 14.828], [0.002, 6.025, 14.833], [-5.986, 9.231, 15.54], [-3.269, 8.14, 15.804], [-10.169, 4.024, 16.17], [-1.667, 3.898, 15.689], [-8.488, 8.171, 15.943], [1.416, 8.159, 16.08], [-5.839, 3.873, 16.185], [-5.719, 6.694, 16.74], [-1.353, 6.561, 17.224], [1.447, 2.729, 17.006], [-1.047, 9.375, 17.315], [-3.841, 10.316, 17.738], [1.426, 5.539, 17.265], [-8.034, 5.175, 17.751], [-3.607, 4.856, 17.665], [-6.36, 9.016, 18.267], [-0.621, 0.992, 17.909], [-3.642, 7.636, 18.797], [-10.292, 3.706, 19.007], [-0.861, 3.896, 18.36], [-5.864, 3.666, 19.205], [-8.773, 7.656, 19.048], [0.748, 7.789, 18.997], [-6.111, 6.459, 19.602], [3.301, 6.48, 19.304], [-3.198, 2.54, 19.242], [-4.417, 10.135, 20.532], [0.971, 2.257, 20.036], [-1.511, 6.242, 20.046], [-8.482, 5.093, 20.613], [1.047, 5.085, 20.341], [-1.716, 9.06, 20.375], [-3.929, 5.042, 20.763], [-7.01, 8.815, 21.067], [-1.388, 0.827, 20.906], [-10.605, 3.339, 22.047], [-1.309, 3.619, 21.428], [-4.058, 7.787, 21.98]]}}, {"contact_face": "(111)", "contact_strains_percent": [5.0, -5.6], "area_angstrom2": 96.6, "formula": "Al24Au45In46P48", "electron_barrier_eV": 1.28, "hole_barrier_eV": 0.95, "interface_energy_J_per_m2": 0.38, "k_mesh": [4, 2, 1], "largest_force_eV_per_angstrom": 0.048, "relaxation_settled": true, "thickest_mixed_layer_angstrom": 0.0, "contact_atoms": 61, "contact_atoms_over_3.6_angstrom_from_the_semiconductors": 36, "structure_from_the_learned_potential": {"lattice_angstrom": [[8.024, 0.0, 0.0], [0.0, 12.035, 0.0], [1.816, 0.238, 37.485]], "species": ["Au", "Au", "Au", "In", "Au", "In", "In", "In", "Au", "Au", "Au", "Au", "Au", "Au", "Au", "Au", "In", "In", "In", "In", "In", "In", "P", "P", "P", "P", "P", "P", "Al", "Al", "Al", "Al", "Al", "Al", "P", "P", "P", "P", "P", "P", "In", "In", "In", "In", "In", "In", "P", "P", "P", "P", "P", "P", "Al", "Al", "Al", "Al", "Al", "Al", "P", "P", "P", "P", "P", "P", "In", "In", "In", "In", "In", "In", "P", "P", "P", "P", "P", "P", "Al", "Al", "Al", "Al", "Al", "Al", "P", "P", "P", "P", "P", "P", "In", "In", "In", "In", "In", "In", "P", "P", "P", "P", "P", "P", "Al", "Al", "Al", "Al", "Al", "Al", "P", "P", "P", "P", "P", "P", "In", "In", "In", "In", "In", "In", "Au", "Au", "Au", "Au", "Au", "Au", "Au", "Au", "In", "Au", "Au", "Au", "In", "In", "In", "Au", "Au", "Au", "Au", "In", "In", "Au", "Au", "Au", "Au", "In", "In", "Au", "Au", "Au", "Au", "Au", "Au", "Au", "Au", "In", "In", "Au", "Au", "Au", "Au", "In", "In", "Au", "Au"], "cartesian_positions_angstrom": [[6.096, 2.418, -14.336], [1.784, 7.249, -14.11], [7.462, 11.81, -14.084], [0.526, 9.557, -12.993], [4.128, 6.047, -13.0], [3.899, 1.669, -12.792], [4.144, 10.374, -12.646], [0.429, 4.909, -12.574], [0.094, 2.095, -12.318], [5.787, 3.948, -11.869], [1.863, 11.956, -11.834], [6.12, 0.097, -11.691], [5.444, 8.147, -11.599], [2.85, 3.989, -11.569], [2.674, 8.139, -11.572], [0.001, 7.434, -11.33], [6.017, 5.891, -9.971], [1.912, 1.934, -9.961], [6.036, 10.16, -9.843], [2.041, 6.006, -9.858], [2.022, 10.137, -9.822], [6.016, 2.108, -9.856], [3.954, 2.007, -8.341], [8.011, 5.968, -8.298], [0.01, 10.026, -8.276], [4.059, 6.041, -8.302], [8.016, 2.02, -8.272], [4.031, 10.073, -8.255], [8.024, 7.99, -7.012], [4.004, 4.012, -7.022], [4.029, 8.044, -6.997], [8.022, 12.043, -6.984], [4.014, 0.038, -6.984], [0.007, 4.006, -6.965], [6.02, 0.007, -5.689], [6.005, 4.005, -5.699], [6.031, 8.022, -5.696], [2.005, 0.005, -5.691], [2.019, 4.013, -5.69], [2.01, 8.019, -5.709], [6.018, 10.03, -4.14], [6.018, 2.006, -4.14], [6.018, 6.018, -4.14], [2.006, 10.03, -4.14], [2.006, 2.006, -4.14], [2.006, 6.018, -4.14], [0.0, 10.03, -2.588], [0.0, 2.006, -2.588], [0.0, 6.018, -2.588], [4.012, 10.03, -2.588], [4.012, 2.006, -2.588], [4.012, 6.018, -2.588], [0.0, 0.0, -1.294], [0.0, 4.012, -1.294], [0.0, 8.024, -1.294], [4.012, 12.035, -1.294], [4.012, 4.012, -1.294], [4.012, 8.024, -1.294], [6.018, 0.0, 0.0], [6.018, 4.012, 0.0], [6.018, 8.024, 0.0], [2.006, 0.0, 0.0], [2.006, 4.012, 0.0], [2.006, 8.024, 0.0], [6.018, 10.03, 1.552], [6.018, 2.006, 1.552], [6.018, 6.018, 1.552], [2.006, 10.03, 1.552], [2.006, 2.006, 1.552], [2.006, 6.018, 1.552], [0.0, 10.03, 3.104], [0.0, 2.006, 3.104], [0.0, 6.018, 3.104], [4.012, 10.03, 3.104], [4.012, 2.006, 3.104], [4.012, 6.018, 3.104], [0.0, 0.0, 4.398], [0.0, 4.012, 4.398], [0.0, 8.024, 4.398], [4.012, 12.035, 4.398], [4.012, 4.012, 4.398], [4.012, 8.024, 4.398], [6.017, -0.022, 5.694], [6.016, 4.022, 5.68], [6.017, 8.015, 5.686], [2.008, -0.023, 5.702], [2.008, 4.02, 5.694], [2.007, 8.019, 5.688], [6.014, 2.01, 7.213], [2.009, 2.004, 7.233], [6.01, 6.019, 7.253], [2.005, 6.028, 7.261], [6.011, 10.004, 7.261], [2.006, 10.002, 7.272], [8.013, 2.021, 8.76], [4.023, 2.012, 8.77], [8.015, 6.014, 8.811], [8.015, 9.986, 8.824], [4.013, 6.027, 8.826], [4.015, 9.977, 8.84], [8.018, 0.012, 10.035], [4.035, -0.001, 10.052], [0.004, 4.002, 10.093], [4.013, 4.005, 10.092], [7.998, 7.987, 10.152], [4.034, 7.992, 10.194], [2.012, 0.031, 11.281], [6.033, 12.009, 11.339], [6.016, 4.035, 11.378], [2.012, 3.976, 11.378], [1.984, 7.93, 11.47], [6.034, 7.987, 11.554], [1.819, 10.05, 12.819], [5.991, 1.997, 12.888], [1.961, 1.959, 12.98], [6.106, 10.085, 13.052], [1.874, 5.904, 13.075], [6.072, 5.933, 13.122], [3.819, 11.28, 14.291], [3.926, 4.805, 14.631], [0.14, 10.951, 14.676], [4.044, 2.018, 14.764], [8.032, 4.918, 14.771], [7.916, 1.938, 14.795], [3.025, 7.32, 15.282], [5.162, 9.215, 15.584], [6.014, 0.106, 15.978], [5.78, 6.522, 15.907], [2.001, 3.473, 16.159], [2.024, 0.536, 16.191], [2.236, 9.743, 16.255], [5.988, 3.546, 16.312], [0.472, 7.198, 16.391], [7.467, 9.76, 17.176], [4.398, 1.632, 17.677], [4.252, 10.742, 17.967], [0.154, 4.838, 17.842], [1.458, 2.059, 18.48], [5.46, 8.056, 18.283], [5.341, 5.221, 18.518], [1.379, 11.232, 18.677], [6.643, 2.655, 19.146], [2.671, 8.522, 19.028], [6.522, 11.757, 19.267], [2.559, 5.743, 18.815], [3.738, 3.321, 19.836], [7.806, 9.008, 19.83], [3.586, 0.43, 20.188], [7.348, 6.229, 20.272], [4.895, 9.811, 20.742], [0.807, 3.862, 20.564], [4.542, 6.98, 20.767], [0.343, 0.986, 20.886], [1.967, 10.331, 21.299], [5.667, 4.579, 22.122], [5.586, 1.795, 21.76], [1.491, 7.616, 21.603], [7.0, 10.89, 22.262], [2.891, 5.032, 22.102], [6.696, 8.104, 22.482], [2.794, 2.255, 22.409], [4.16, 11.587, 22.888], [0.208, 5.513, 22.996]]}, "structure_relaxed_in_r2scan": {"lattice_angstrom": [[8.024, 0.0, 0.0], [0.0, 12.035, 0.0], [1.791, 0.264, 37.474]], "species": ["Au", "Au", "Au", "In", "Au", "In", "In", "In", "Au", "Au", "Au", "Au", "Au", "Au", "Au", "Au", "In", "In", "In", "In", "In", "In", "P", "P", "P", "P", "P", "P", "Al", "Al", "Al", "Al", "Al", "Al", "P", "P", "P", "P", "P", "P", "In", "In", "In", "In", "In", "In", "P", "P", "P", "P", "P", "P", "Al", "Al", "Al", "Al", "Al", "Al", "P", "P", "P", "P", "P", "P", "In", "In", "In", "In", "In", "In", "P", "P", "P", "P", "P", "P", "Al", "Al", "Al", "Al", "Al", "Al", "P", "P", "P", "P", "P", "P", "In", "In", "In", "In", "In", "In", "P", "P", "P", "P", "P", "P", "Al", "Al", "Al", "Al", "Al", "Al", "P", "P", "P", "P", "P", "P", "In", "In", "In", "In", "In", "In", "Au", "Au", "Au", "Au", "Au", "Au", "Au", "Au", "In", "Au", "Au", "Au", "In", "In", "In", "Au", "Au", "Au", "Au", "In", "In", "Au", "Au", "Au", "Au", "In", "In", "Au", "Au", "Au", "Au", "Au", "Au", "Au", "Au", "In", "In", "Au", "Au", "Au", "Au", "In", "In", "Au", "Au"], "cartesian_positions_angstrom": [[6.127, 2.432, -14.392], [1.87, 7.306, -14.209], [7.495, 11.783, -14.11], [0.623, 9.54, -13.075], [4.144, 6.063, -13.048], [3.934, 1.7, -12.779], [4.124, 10.371, -12.584], [0.436, 4.897, -12.558], [0.08, 2.054, -12.338], [5.785, 3.967, -11.891], [1.89, 11.969, -11.82], [6.132, 0.095, -11.681], [5.406, 8.109, -11.614], [2.866, 4.042, -11.575], [2.629, 8.114, -11.618], [-0.033, 7.475, -11.358], [6.035, 5.882, -9.96], [1.914, 1.966, -9.972], [6.023, 10.116, -9.858], [2.004, 6.079, -9.832], [2.031, 10.098, -9.819], [6.038, 2.16, -9.867], [3.962, 2.008, -8.367], [8.0, 5.954, -8.267], [0.0, 10.025, -8.294], [4.054, 6.03, -8.315], [8.023, 2.015, -8.281], [4.033, 10.062, -8.256], [8.013, 7.989, -7.007], [3.997, 4.005, -7.032], [4.021, 8.03, -6.999], [8.015, 12.037, -6.991], [4.013, 0.037, -6.993], [-0.002, 3.989, -6.946], [6.015, 0.01, -5.689], [5.992, 4.003, -5.694], [6.02, 8.023, -5.691], [2.002, 0.004, -5.696], [2.018, 4.01, -5.686], [2.003, 8.022, -5.706], [6.018, 10.03, -4.14], [6.018, 2.006, -4.14], [6.018, 6.018, -4.14], [2.006, 10.03, -4.14], [2.006, 2.006, -4.14], [2.006, 6.018, -4.14], [0.0, 10.03, -2.588], [0.0, 2.006, -2.588], [0.0, 6.018, -2.588], [4.012, 10.03, -2.588], [4.012, 2.006, -2.588], [4.012, 6.018, -2.588], [0.0, 0.0, -1.294], [0.0, 4.012, -1.294], [0.0, 8.024, -1.294], [4.012, 12.035, -1.294], [4.012, 4.012, -1.294], [4.012, 8.024, -1.294], [6.018, 0.0, 0.0], [6.018, 4.012, 0.0], [6.018, 8.024, 0.0], [2.006, 0.0, 0.0], [2.006, 4.012, 0.0], [2.006, 8.024, 0.0], [6.018, 10.03, 1.552], [6.018, 2.006, 1.552], [6.018, 6.018, 1.552], [2.006, 10.03, 1.552], [2.006, 2.006, 1.552], [2.006, 6.018, 1.552], [0.0, 10.03, 3.104], [0.0, 2.006, 3.104], [0.0, 6.018, 3.104], [4.012, 10.03, 3.104], [4.012, 2.006, 3.104], [4.012, 6.018, 3.104], [0.0, 0.0, 4.398], [0.0, 4.012, 4.398], [0.0, 8.024, 4.398], [4.012, 12.035, 4.398], [4.012, 4.012, 4.398], [4.012, 8.024, 4.398], [6.018, -0.015, 5.705], [6.018, 4.029, 5.691], [6.018, 8.019, 5.696], [2.007, -0.012, 5.709], [2.008, 4.029, 5.702], [2.007, 8.022, 5.698], [6.022, 2.016, 7.22], [2.015, 2.014, 7.236], [6.017, 6.024, 7.263], [2.011, 6.032, 7.271], [6.018, 10.008, 7.265], [2.012, 10.01, 7.27], [8.022, 2.026, 8.77], [4.029, 2.027, 8.773], [8.021, 6.025, 8.82], [8.025, 9.994, 8.823], [4.02, 6.039, 8.832], [4.018, 9.988, 8.835], [8.024, 0.013, 10.04], [4.043, 0.01, 10.045], [0.011, 4.011, 10.105], [4.015, 4.017, 10.102], [8.006, 8.0, 10.167], [4.034, 8.007, 10.202], [2.027, 0.042, 11.289], [6.036, 12.028, 11.344], [6.021, 4.055, 11.401], [2.016, 3.992, 11.4], [1.993, 7.922, 11.492], [6.038, 8.011, 11.56], [1.831, 10.052, 12.806], [6.007, 2.007, 12.9], [2.004, 1.966, 12.993], [6.135, 10.103, 13.051], [1.882, 5.901, 13.116], [6.082, 5.964, 13.127], [3.846, 11.273, 14.296], [3.947, 4.783, 14.679], [0.174, 11.002, 14.644], [4.053, 1.995, 14.798], [8.019, 4.939, 14.827], [7.943, 1.981, 14.812], [3.022, 7.265, 15.318], [5.097, 9.224, 15.627], [6.027, 0.081, 15.948], [5.811, 6.566, 15.847], [1.993, 3.416, 16.154], [2.052, 0.49, 16.222], [2.219, 9.707, 16.222], [5.967, 3.509, 16.32], [0.468, 7.206, 16.462], [7.424, 9.806, 17.097], [4.527, 1.521, 17.744], [4.066, 10.668, 18.091], [0.137, 4.755, 17.82], [1.532, 2.033, 18.499], [5.426, 8.083, 18.263], [5.379, 5.274, 18.41], [1.213, 11.268, 18.711], [6.635, 2.762, 19.231], [2.642, 8.41, 19.055], [6.422, 11.704, 19.278], [2.632, 5.649, 18.54], [3.797, 3.373, 19.785], [7.863, 8.798, 19.627], [3.566, 0.436, 20.224], [7.295, 6.13, 20.325], [4.957, 9.787, 20.806], [0.955, 3.894, 20.485], [4.517, 6.961, 20.685], [0.197, 1.008, 20.857], [1.916, 10.312, 21.245], [5.674, 4.642, 22.183], [5.499, 1.898, 21.817], [1.466, 7.602, 21.588], [6.938, 10.995, 22.361], [2.938, 5.079, 22.155], [6.76, 8.183, 22.47], [2.702, 2.295, 22.323], [4.128, 11.655, 22.888], [0.239, 5.53, 22.974]]}}, {"contact_face": "(010)", "contact_strains_percent": [6.2, -6.8], "area_angstrom2": 96.6, "formula": "Al24Au68In54P48", "electron_barrier_eV": 1.32, "hole_barrier_eV": 0.92, "interface_energy_J_per_m2": 0.32, "k_mesh": [4, 4, 1], "largest_force_eV_per_angstrom": 0.045, "relaxation_settled": true, "thickest_mixed_layer_angstrom": 0.0, "contact_atoms": 92, "contact_atoms_over_3.6_angstrom_from_the_semiconductors": 71, "structure_from_the_learned_potential": {"lattice_angstrom": [[4.012, 8.024, 0.0], [-8.024, 8.024, 0.0], [0.996, -0.57, 43.689]], "species": ["Au", "Au", "In", "Au", "In", "Au", "In", "In", "Au", "Au", "Au", "Au", "Au", "In", "In", "In", "Au", "Au", "In", "Au", "Au", "Au", "Au", "In", "In", "In", "In", "In", "In", "P", "P", "P", "P", "P", "P", "Al", "Al", "Al", "Al", "Al", "Al", "P", "P", "P", "P", "P", "P", "In", "In", "In", "In", "In", "In", "P", "P", "P", "P", "P", "P", "Al", "Al", "Al", "Al", "Al", "Al", "P", "P", "P", "P", "P", "P", "In", "In", "In", "In", "In", "In", "P", "P", "P", "P", "P", "P", "Al", "Al", "Al", "Al", "Al", "Al", "P", "P", "P", "P", "P", "P", "In", "In", "In", "In", "In", "In", "P", "P", "P", "P", "P", "P", "Al", "Al", "Al", "Al", "Al", "Al", "P", "P", "P", "P", "P", "P", "In", "In", "In", "In", "In", "In", "Au", "Au", "Au", "Au", "Au", "Au", "Au", "Au", "In", "In", "In", "Au", "In", "Au", "Au", "Au", "Au", "Au", "Au", "Au", "Au", "In", "In", "In", "In", "Au", "Au", "Au", "Au", "Au", "Au", "Au", "Au", "Au", "Au", "Au", "Au", "In", "In", "In", "In", "Au", "Au", "Au", "Au", "Au", "Au", "Au", "Au", "Au", "Au", "Au", "Au", "In", "In", "In", "In", "Au", "Au", "Au", "Au", "Au", "Au", "Au", "Au", "Au", "Au", "Au", "Au"], "cartesian_positions_angstrom": [[0.795, 5.145, -15.445], [-4.44, 7.0, -15.274], [-2.976, 13.639, -15.215], [-2.346, 10.929, -15.132], [-5.024, 9.704, -15.149], [2.962, 8.784, -15.315], [-2.277, 3.349, -14.688], [0.305, 7.931, -14.454], [-2.036, 6.393, -13.828], [0.368, 2.803, -13.953], [2.746, 6.29, -13.798], [-4.592, 4.681, -13.603], [-0.135, 10.152, -12.691], [-3.005, 10.898, -12.477], [-0.082, 0.461, -12.44], [0.21, 5.247, -12.528], [-5.572, 9.623, -12.435], [-2.898, 13.935, -12.285], [-4.373, 7.215, -12.292], [-2.278, 4.177, -11.816], [-5.354, 12.368, -11.661], [-1.789, 8.152, -11.582], [1.286, 8.027, -11.617], [-2.073, 2.166, -10.019], [-2.011, 6.058, -9.853], [-5.959, 10.364, -9.854], [-2.03, 13.262, -9.814], [-1.936, 10.23, -9.762], [2.022, 6.209, -9.78], [-0.024, 2.048, -8.407], [-4.052, 5.987, -8.322], [-3.968, 14.045, -8.281], [-4.008, 10.026, -8.256], [0.08, 10.036, -8.244], [-0.016, 6.017, -8.258], [-7.99, 8.06, -7.046], [-4.039, 8.0, -7.014], [-0.012, 3.998, -7.005], [-3.98, 4.022, -6.971], [0.01, 8.025, -6.974], [-4.032, 12.041, -6.962], [-1.999, 12.039, -5.694], [-6.024, 8.031, -5.697], [1.982, 4.006, -5.687], [2.039, 8.027, -5.71], [-1.988, 4.011, -5.676], [-2.019, 8.02, -5.705], [-2.006, 10.03, -4.14], [-6.018, 6.018, -4.14], [-6.018, 10.03, -4.14], [2.006, 6.018, -4.14], [2.006, 10.03, -4.14], [-2.006, 6.018, -4.14], [0.0, 10.03, -2.588], [-4.012, 6.018, -2.588], [-4.012, 10.03, -2.588], [-4.012, 14.041, -2.588], [0.0, 2.006, -2.588], [0.0, 6.018, -2.588], [0.0, 12.035, -1.294], [-4.012, 8.024, -1.294], [-4.012, 12.035, -1.294], [0.0, 0.0, -1.294], [0.0, 4.012, -1.294], [0.0, 8.024, -1.294], [-2.006, 12.035, 0.0], [-6.018, 8.024, 0.0], [2.006, 4.012, 0.0], [2.006, 8.024, 0.0], [-2.006, 4.012, 0.0], [-2.006, 8.024, 0.0], [-2.006, 10.03, 1.552], [-6.018, 6.018, 1.552], [-6.018, 10.03, 1.552], [2.006, 6.018, 1.552], [2.006, 10.03, 1.552], [-2.006, 6.018, 1.552], [0.0, 10.03, 3.104], [-4.012, 6.018, 3.104], [-4.012, 10.03, 3.104], [-4.012, 14.041, 3.104], [0.0, 2.006, 3.104], [0.0, 6.018, 3.104], [0.0, 12.035, 4.398], [-4.012, 8.024, 4.398], [-4.012, 12.035, 4.398], [0.0, 0.0, 4.398], [0.0, 4.012, 4.398], [0.0, 8.024, 4.398], [-2.007, 12.046, 5.691], [-6.018, 8.016, 5.695], [2.006, 4.009, 5.697], [2.006, 8.002, 5.691], [-2.005, 4.003, 5.686], [-2.005, 8.018, 5.686], [-1.998, 6.011, 7.241], [-2.01, 10.034, 7.233], [1.991, 10.014, 7.235], [-6.009, 10.024, 7.252], [1.996, 6.007, 7.271], [-2.015, 14.044, 7.27], [-3.996, 6.011, 8.794], [-0.014, 10.016, 8.79], [-0.01, 1.993, 8.778], [-3.997, 10.024, 8.807], [-0.012, 6.004, 8.831], [-4.026, 14.03, 8.838], [-4.001, 3.999, 10.082], [-3.97, 8.012, 10.096], [-0.036, 8.03, 10.117], [-0.023, 3.971, 10.104], [3.992, 8.039, 10.106], [-4.002, 12.013, 10.136], [-5.993, 8.033, 11.334], [-1.968, 12.017, 11.39], [-2.018, 3.989, 11.397], [1.972, 8.093, 11.403], [1.978, 3.948, 11.413], [-2.01, 8.017, 11.479], [1.835, 6.031, 12.866], [-5.996, 6.05, 12.927], [-1.924, 10.054, 13.039], [-1.986, 5.964, 13.041], [-5.899, 9.964, 13.012], [1.822, 10.105, 13.107], [-0.163, 0.437, 14.109], [-4.062, 13.682, 14.622], [-3.938, 10.778, 14.755], [0.071, 5.749, 14.832], [-4.029, 6.172, 14.849], [-0.134, 10.018, 15.044], [-2.13, 4.086, 15.298], [-5.706, 8.468, 15.385], [-3.016, 8.512, 16.149], [2.159, 7.235, 16.071], [-1.879, 12.38, 15.864], [2.112, 4.148, 16.255], [-0.029, 2.393, 16.018], [-5.205, 6.785, 17.586], [1.563, 9.623, 17.308], [-0.368, 5.018, 17.495], [-3.518, 10.963, 17.706], [-3.908, 13.813, 17.651], [-3.743, 4.07, 17.552], [-6.083, 9.622, 17.94], [-0.58, 7.803, 16.981], [-2.526, 6.241, 18.774], [-1.07, 9.931, 18.88], [2.131, 4.105, 19.283], [4.092, 8.019, 19.264], [1.455, 6.784, 18.872], [-0.597, 2.709, 19.091], [-1.808, 12.699, 19.411], [-3.735, 8.648, 19.308], [-1.177, 7.825, 20.708], [-3.138, 3.884, 20.37], [-4.102, 13.784, 20.92], [-6.209, 9.783, 20.917], [-0.374, 5.129, 20.51], [1.449, 9.123, 20.37], [-3.574, 11.031, 20.866], [-5.485, 7.064, 20.873], [1.243, 6.932, 22.164], [-0.947, 2.876, 22.177], [-1.488, 12.705, 22.325], [-3.565, 8.668, 22.322], [-2.788, 5.965, 22.217], [-0.611, 10.124, 22.182], [1.861, 4.246, 22.324], [3.841, 8.254, 22.326], [-0.478, 5.096, 23.885], [1.508, 8.992, 24.049], [-3.457, 11.109, 23.757], [-5.505, 7.101, 23.824], [-1.156, 7.83, 23.796], [-3.145, 3.738, 23.96], [-4.079, 13.823, 23.808], [-6.121, 9.83, 23.793], [-2.853, 6.133, 25.458], [-0.991, 9.939, 25.598], [1.97, 4.241, 25.248], [4.011, 8.21, 25.297], [0.96, 6.762, 25.724], [-0.795, 2.8, 25.501], [-1.565, 12.724, 25.342], [-3.635, 8.748, 25.328], [-1.087, 7.785, 27.633], [-3.362, 3.824, 27.059], [-4.24, 13.926, 26.761], [-6.286, 10.022, 26.828], [-0.76, 5.0, 27.155], [1.473, 9.138, 27.075], [-3.574, 11.2, 26.736], [-5.633, 7.262, 26.8]]}, "structure_relaxed_in_r2scan": {"lattice_angstrom": [[4.012, 8.024, 0.0], [-8.024, 8.024, 0.0], [0.902, -0.406, 43.588]], "species": ["Au", "Au", "In", "Au", "In", "Au", "In", "In", "Au", "Au", "Au", "Au", "Au", "In", "In", "In", "Au", "Au", "In", "Au", "Au", "Au", "Au", "In", "In", "In", "In", "In", "In", "P", "P", "P", "P", "P", "P", "Al", "Al", "Al", "Al", "Al", "Al", "P", "P", "P", "P", "P", "P", "In", "In", "In", "In", "In", "In", "P", "P", "P", "P", "P", "P", "Al", "Al", "Al", "Al", "Al", "Al", "P", "P", "P", "P", "P", "P", "In", "In", "In", "In", "In", "In", "P", "P", "P", "P", "P", "P", "Al", "Al", "Al", "Al", "Al", "Al", "P", "P", "P", "P", "P", "P", "In", "In", "In", "In", "In", "In", "P", "P", "P", "P", "P", "P", "Al", "Al", "Al", "Al", "Al", "Al", "P", "P", "P", "P", "P", "P", "In", "In", "In", "In", "In", "In", "Au", "Au", "Au", "Au", "Au", "Au", "Au", "Au", "In", "In", "In", "Au", "In", "Au", "Au", "Au", "Au", "Au", "Au", "Au", "Au", "In", "In", "In", "In", "Au", "Au", "Au", "Au", "Au", "Au", "Au", "Au", "Au", "Au", "Au", "Au", "In", "In", "In", "In", "Au", "Au", "Au", "Au", "Au", "Au", "Au", "Au", "Au", "Au", "Au", "Au", "In", "In", "In", "In", "Au", "Au", "Au", "Au", "Au", "Au", "Au", "Au", "Au", "Au", "Au", "Au"], "cartesian_positions_angstrom": [[0.75, 5.171, -15.457], [-4.427, 6.981, -15.34], [-2.948, 13.577, -15.206], [-2.323, 10.834, -15.051], [-5.023, 9.666, -15.126], [2.957, 8.792, -15.323], [-2.292, 3.286, -14.666], [0.328, 7.861, -14.355], [-2.042, 6.331, -13.796], [0.375, 2.793, -13.986], [2.734, 6.302, -13.815], [-4.56, 4.738, -13.609], [-0.194, 10.165, -12.778], [-2.964, 10.991, -12.399], [-0.08, 0.466, -12.463], [0.224, 5.182, -12.526], [-5.572, 9.699, -12.432], [-2.887, 13.948, -12.358], [-4.378, 7.279, -12.326], [-2.28, 4.121, -11.827], [-5.336, 12.385, -11.666], [-1.761, 8.139, -11.584], [1.273, 8.103, -11.589], [-2.056, 2.185, -9.956], [-2.009, 6.016, -9.873], [-5.954, 10.348, -9.828], [-2.041, 13.335, -9.87], [-1.933, 10.196, -9.744], [1.989, 6.202, -9.801], [-0.01, 2.045, -8.375], [-4.062, 5.986, -8.348], [-3.985, 14.048, -8.303], [-4.002, 10.026, -8.24], [0.071, 10.044, -8.222], [-0.028, 6.023, -8.258], [-7.996, 8.052, -7.035], [-4.048, 7.995, -7.012], [-0.01, 4.005, -6.992], [-3.996, 4.032, -6.968], [-0.002, 8.022, -6.965], [-4.036, 12.05, -6.968], [-2.01, 12.045, -5.692], [-6.027, 8.025, -5.693], [1.986, 4.01, -5.684], [2.031, 8.024, -5.708], [-1.998, 4.014, -5.678], [-2.03, 8.018, -5.703], [-2.006, 10.03, -4.14], [-6.018, 6.018, -4.14], [-6.018, 10.03, -4.14], [2.006, 6.018, -4.14], [2.006, 10.03, -4.14], [-2.006, 6.018, -4.14], [0.0, 10.03, -2.588], [-4.012, 6.018, -2.588], [-4.012, 10.03, -2.588], [-4.012, 14.041, -2.588], [0.0, 2.006, -2.588], [0.0, 6.018, -2.588], [0.0, 12.035, -1.294], [-4.012, 8.024, -1.294], [-4.012, 12.035, -1.294], [0.0, 0.0, -1.294], [0.0, 4.012, -1.294], [0.0, 8.024, -1.294], [-2.006, 12.035, 0.0], [-6.018, 8.024, 0.0], [2.006, 4.012, 0.0], [2.006, 8.024, 0.0], [-2.006, 4.012, 0.0], [-2.006, 8.024, 0.0], [-2.006, 10.03, 1.552], [-6.018, 6.018, 1.552], [-6.018, 10.03, 1.552], [2.006, 6.018, 1.552], [2.006, 10.03, 1.552], [-2.006, 6.018, 1.552], [0.0, 10.03, 3.104], [-4.012, 6.018, 3.104], [-4.012, 10.03, 3.104], [-4.012, 14.041, 3.104], [0.0, 2.006, 3.104], [0.0, 6.018, 3.104], [0.0, 12.035, 4.398], [-4.012, 8.024, 4.398], [-4.012, 12.035, 4.398], [0.0, 0.0, 4.398], [0.0, 4.012, 4.398], [0.0, 8.024, 4.398], [-2.01, 12.043, 5.698], [-6.02, 8.014, 5.701], [2.006, 4.009, 5.703], [2.004, 8.005, 5.698], [-2.005, 4.001, 5.695], [-2.006, 8.019, 5.695], [-1.998, 6.008, 7.247], [-2.016, 10.031, 7.24], [1.997, 10.012, 7.244], [-6.015, 10.02, 7.253], [1.993, 6.008, 7.272], [-2.024, 14.039, 7.274], [-4.004, 6.007, 8.796], [-0.015, 10.013, 8.788], [-0.007, 1.983, 8.79], [-4.008, 10.021, 8.812], [-0.013, 6.001, 8.837], [-4.033, 14.023, 8.845], [-4.005, 3.994, 10.08], [-3.986, 8.007, 10.096], [-0.04, 8.029, 10.116], [-0.029, 3.964, 10.11], [3.989, 8.026, 10.118], [-4.025, 12.006, 10.143], [-5.999, 8.012, 11.365], [-1.981, 12.021, 11.39], [-2.028, 3.975, 11.403], [1.966, 8.099, 11.41], [1.964, 3.932, 11.435], [-2.025, 8.015, 11.467], [1.828, 6.038, 12.858], [-5.978, 6.025, 12.952], [-1.933, 10.053, 13.011], [-1.951, 5.969, 13.01], [-5.926, 9.946, 13.042], [1.835, 10.082, 13.125], [-0.108, 0.525, 14.262], [-4.087, 13.756, 14.631], [-3.965, 10.829, 14.745], [0.058, 5.69, 14.805], [-3.98, 6.205, 14.852], [-0.173, 9.988, 15.034], [-2.172, 4.027, 15.286], [-5.614, 8.486, 15.491], [-2.868, 8.568, 15.981], [2.072, 7.26, 16.049], [-1.912, 12.459, 15.83], [2.13, 4.182, 16.338], [-0.02, 2.434, 16.168], [-5.228, 6.799, 17.706], [1.491, 9.656, 17.322], [-0.399, 4.986, 17.44], [-3.532, 10.996, 17.677], [-3.899, 13.854, 17.633], [-3.817, 4.134, 17.519], [-6.064, 9.577, 18.043], [-0.588, 7.762, 17.08], [-2.522, 6.225, 18.761], [-1.044, 9.962, 18.884], [2.166, 4.059, 19.342], [4.08, 7.993, 19.338], [1.517, 6.712, 18.817], [-0.575, 2.653, 19.093], [-1.84, 12.631, 19.427], [-3.624, 8.689, 19.268], [-1.1, 7.806, 20.652], [-3.091, 3.831, 20.299], [-4.064, 13.777, 20.942], [-6.237, 9.694, 20.979], [-0.356, 5.114, 20.399], [1.481, 9.058, 20.343], [-3.64, 11.022, 20.895], [-5.341, 7.023, 20.788], [1.2, 6.892, 22.183], [-0.912, 2.903, 22.152], [-1.436, 12.697, 22.294], [-3.46, 8.668, 22.305], [-2.739, 5.97, 22.116], [-0.61, 10.103, 22.122], [1.798, 4.229, 22.273], [3.704, 8.244, 22.336], [-0.48, 5.101, 23.937], [1.442, 8.988, 24.079], [-3.385, 11.11, 23.731], [-5.436, 7.131, 23.683], [-1.132, 7.816, 23.834], [-3.08, 3.726, 23.842], [-3.978, 13.825, 23.795], [-6.107, 9.835, 23.791], [-2.939, 6.142, 25.321], [-1.036, 9.992, 25.561], [2.047, 4.275, 25.131], [3.986, 8.246, 25.196], [1.009, 6.728, 25.792], [-0.838, 2.799, 25.516], [-1.524, 12.775, 25.248], [-3.626, 8.78, 25.305], [-1.102, 7.844, 27.594], [-3.436, 3.873, 26.982], [-4.246, 14.02, 26.734], [-6.343, 10.14, 26.753], [-0.903, 5.064, 27.1], [1.368, 9.19, 27.045], [-3.566, 11.287, 26.678], [-5.706, 7.379, 26.666]]}}], "notes_on_the_results": {"notes": ["the search could add or remove atoms at the chemical potentials given, as if from a reservoir, and the interface energy includes what that gained; had the two crystals been their only source, with pure elements left over or the alloy's proportions shifted, the same cells would give 0.51 J/m², or less if those elements reacted in turn", "along (001) this ordered alloy is a stack of pure planes, and the search tried only three of each face's four endings, so which parent compound's layer meets the contact, and a surplus of up to a plane, may come from that limit or from only a slight preference"]}, "run_times": ["structure search with the learned potential PET-MAD, 3 runs (163 to 194 atoms): 928 to 1,398 s each on 16 vCPUs (AMD EPYC).", "r²SCAN relaxation in our DFT code, 3 runs (163 to 194 atoms): 202 to 550 s each on 16 vCPUs (AMD EPYC).", "r²SCAN single point in our DFT code (186 atoms): 298 s on 60 vCPUs (AMD EPYC).", "r²SCAN single point in our DFT code (163 atoms): 145 s on 16 vCPUs (AMD EPYC).", "r²SCAN single point in our DFT code (194 atoms): 303 s on 60 vCPUs (Intel Xeon)."]}